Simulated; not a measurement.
{"formula": "Y2Zr3Rh2", "space_group": "C2/m", "property": "relaxed structure and formation energy", "method": {"name": "r²SCAN", "program": "dft", "known_error": "On alloys and other crystals with few anions or none in our tests, it missed measured formation enthalpies by 0.05 eV per atom and volumes by 1.5% on average. Its competing phases and elements may have used any of our builds. Put on one zero, their energies agreed within 0.13 meV per atom in nine of ten, but about one magnetic run in fifty ended in another state."}, "notes": ["A learned potential took the relaxation's first steps, and DFT finished it. No distortion of lower symmetry was looked for, except any that an order of spins or orbitals brings, so the crystal may be unstable against one.", "The hull is built from a list of measured and predicted phases of these elements, in the same method. Most of those were relaxed by a learned potential and then loosely by DFT, which in a few left the potential's cell as it was.", "In our tests the cohesive energies of 22 transition metals missed by 0.4 eV per atom on average, and a compound carries its elements' errors in proportion.", "The states at the Fermi level are averaged over about 0.1 eV.", "A label such as Zr1 counts that element's sites, in the structure's order.", "The formation energy is relative to hcp Y (ferromagnetic in r²SCAN, unlike the real metal; the moments lower that metal by about 40 meV per Y atom), ω-Zr (lower in r²SCAN than its usual form) and fcc Rh.", "Our list of phases has no other structure of this formula, so none was compared."], "values": {"formation_energy_eV_per_atom": -0.514, "energy_above_hull_meV_per_atom": 57, "cohesive_energy_eV_per_atom": 5.68, "band_gap_eV": 0.0, "states_at_fermi_level_per_eV_per_atom": 0.95, "unenhanced_sommerfeld_coefficient_mJ_per_K2_per_mol_of_atoms": 2.24, "density_g_per_cm3": 6.82, "volume_Å3_per_atom": 22.86, "magnetic_order": "none", "dimensions_of_bonding": 3, "is_polar": false, "nearest_neighbours_Å": {"Zr–Rh": 2.65, "Y–Rh": 3.09}, "neighbours": {"Y": "4 Rh (2 at 3.09, 1 at 3.43 and 1 at 3.61 Å), 7 Zr at 3.37 to 3.73 Å and 4 Y (2 at 3.62 and 2 at 3.65 Å)", "Zr1": "4 Rh at 2.71 Å, 4 Zr (2 at 3.30 and 2 at 3.65 Å) and 6 Y (4 at 3.42 and 2 at 3.73 Å)", "Zr2": "3 Rh (2 at 2.65 and 1 at 2.80 Å), 6 Zr (1 at 3.30, 3 at 3.34 and 2 at 3.65 Å) and 4 Y (2 at 3.37 and 2 at 3.40 Å)", "Rh": "5 Zr (2 at 2.65, 2 at 2.71 and 1 at 2.80 Å) and 4 Y (2 at 3.09, 1 at 3.43 and 1 at 3.61 Å)"}, "shortest_distances_of_other_pairs_Å": {"Rh–Rh": 3.65}, "lowest_mixture_of_other_formulas": [{"formula": "YZrRh", "space_group": "Pnma", "share_of_atoms": 0.857, "formation_energy_eV_per_atom": -0.665, "structure_is_by_analogy": true}, {"formula": "Zr", "share_of_atoms": 0.143}], "energy_above_that_mixture_meV_per_atom": 57}, "structure": {"cell": {"a": 11.793, "b": 3.65, "c": 8.312, "beta": 116.57}, "sites": [["Y", "4i", 0.3533, 0, 0.2007], ["Zr", "2a", 0, 0, 0], ["Zr", "4i", 0.1191, 0, 0.4432], ["Rh", "4i", 0.3454, 0, 0.7619]], "relaxed_in": "r²SCAN", "before_relaxation": {"source": "a calculated one from the Alexandria database", "space_group": "C2/m", "cell": {"a": 11.73, "b": 3.635, "c": 8.376, "beta": 115.72}, "sites": [["Y", "4i", 0.3534, 0, 0.1995], ["Zr", "2a", 0, 0, 0], ["Zr", "4i", 0.1187, 0, 0.4447], ["Rh", "4i", 0.3441, 0, 0.7637]]}}, "notes_on_the_results": {"notes": ["No lower state came from starting with parallel or opposed spins."]}, "run_times": {"relaxation_and_ground_state": ["The learned potential PET-MAD, first guess at the structure, which DFT may not use (7 atoms): 12 s on 4 vCPUs (AMD EPYC).", "r²SCAN single point, 17 runs (7 atoms): from 13 s (240 k-points, light settings) to 32 s (240 k-points, spin-polarised, light settings) on 4 vCPUs (AMD EPYC), summing to 7.0 min.", "r²SCAN single point, 4 runs (14 atoms, 120 k-points, spin-polarised, light settings): 12 to 25 s each on 16 vCPUs (AMD EPYC), summing to 73 s.", "r²SCAN relaxation (7 atoms, 288 k-points, 8 steps): 18 s on 16 vCPUs (AMD EPYC).", "r²SCAN single point with band energies (7 atoms, 288 k-points, bands at 377 k-points): 12 s on 16 vCPUs (AMD EPYC).", "Together these used 56 vCPU-minutes."]}}